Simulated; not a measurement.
{"formula": "PrAl2Si2", "space_group": "P-3m1", "property": "electron–phonon coupling and superconductivity", "method": {"name": "Harmonic phonons and their coupling to the electrons by linear response in r²SCAN, without spin–orbit coupling, and then the isotropic Eliashberg equations, with an assumed μ* of 0.13, the conventional value (arXiv:cond-mat/9604124), which we take at the phonons' root mean square energy", "program": "our DFT code", "known_error": "In our tests on 39 superconductors it gave 0.3 to 5.5 times the measured transition temperature, and typically 1.3 times, on 20 its λ was typically 1.5 times the value inferred from experiment, and a few metals that hardly superconduct, or don't, got transitions of up to 12 K, but no crystal in those tests has 4f moments."}, "notes": ["The mesh of phonons stands for a supercell 13 Å wide. The electrons' smearing of 0.4 eV, with which the phonons were calculated, can hide a weak charge-density wave. For the sums over the Fermi surface, the phonons and their coupling were interpolated onto a much denser mesh.", "With an eighth of the points on the mesh for the Fermi surface, λ comes out within 1%. The full mesh's density of states is within 3% of the converged one. The phonons' own mesh wasn't refined. At q = (0.5, 0, 0) and q = (0.5, 0, 0.5) in the reciprocal axes of the cell that is given, where a distortion would double the primitive cell, the phonons are merely interpolated, so an instability there could be missed.", "The 4f moments of Pr, which would break the pairs and could remove any transition, are left out.", "A transition temperature of zero means that none was found down to 0.1 K.", "The remaining notes are on the crystal's structure and ground state.", "Pr is calculated as trivalent, with its 4f electrons held in the core, so their moment and levels are left out. Its PAW file is pslibrary's, regenerated with an added f projector that was set by agreement with VASP."], "values": {"electron_phonon_coupling_lambda": 0.3, "lambda_by_the_element_that_moves": {"Pr": 0.1, "Al": 0.1, "Si": 0.1}, "three_lowest_branches_share_of_lambda_percent": 35, "most_strongly_coupled_share_of_the_zone_that_gives_half_of_lambda_percent": 39, "superconducting_temperature_without_4f_moments_K": 0.0, "superconducting_temperature_at_other_mu_star_without_4f_moments_K": {"0.10": 0, "0.16": 0}, "superconducting_temperature_anisotropic_without_4f_moments_K": 0.0, "sommerfeld_coefficient_with_phonon_enhancement_mJ_per_K2_per_mol_of_formula_units": 5.2, "states_of_both_spins_at_fermi_level_per_eV_per_atom": 0.34, "plasma_energy_eV": 4.5, "root_mean_square_fermi_speed_1e6_m_per_s": 0.7, "coupling_weighted_logarithmic_mean_phonon_energy_meV": 20, "coupling_weighted_root_mean_square_phonon_energy_meV": 28, "lambda_times_mean_square_phonon_energy_meV2": 230, "phonon_energy_below_which_half_of_lambda_lies_meV": 20, "highest_phonon_energy_meV": 47}, "structure": {"cell": {"a": 4.218, "c": 6.92}, "sites": [["Pr", "1a", 0, 0, 0], ["Al", "2d", "1/3", "2/3", 0.3627], ["Si", "2d", "1/3", "2/3", 0.7276]], "relaxed_in": "r²SCAN", "starting_structure": "a calculated one from the Materials Project"}, "ground_state": {"method": "r²SCAN", "program": "our DFT code", "energy_above_hull_meV_per_atom": 7, "magnetic_order_without_4f_moments": "none"}, "run_times": {"this_property": ["Our DFT code, r²SCAN single point, 2 runs (5 atoms): 5 s (144 k-points) and 9 s (972 k-points) on 4 vCPUs (AMD EPYC).", "Our DFT code, r²SCAN relaxation (5 atoms, 450 k-points, 2 steps): 10 s on 4 vCPUs (AMD EPYC).", "Our DFT code, r²SCAN DFPT electron–phonon coupling with its ground state, Boltzmann resistivity and Eliashberg equations (5 atoms, 486 k-points, 18-point q-mesh, 9,216-point fine k- and q-mesh): 11 min on 16 vCPUs (AMD EPYC).", "Together these used 3.0 vCPU-hours."]}}